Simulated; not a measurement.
{"formula": "AgIn3As2S2", "space_group": "P-4m2", "property": "surface energy and band edges", "of": {"face": "(1 1 4)", "termination": "AgIn3As2S2, with AgIn3As2S2 at 2.10 Å beneath it as cut"}, "method": {"name": "r²SCAN+rVV10 on a slab, with HSE06 for the band edges that are marked so", "program": "dft", "known_error": "In our tests on ten faces, ionisation energies were on average 0.4 eV off in HSE06 and 0.8 in r²SCAN, and up to 1.1 and 1.7 too low (MgO), and seven faces' affinities 0.3 and 0.4 eV off on average, and up to 0.9 and 1.2; the surface energy is untested."}, "notes": ["Those differ slightly, which adds to the error of any difference between the runs, and can by itself fail a check.", "The cut breaks 4.0 In–As (2.61 Å), 2.0 Ag–S (2.54 Å) and 2.0 In–S (2.52 Å) bonds per nm², for the two new faces together.", "The slab is bare and stoichiometric. A learned potential (PET-OMat) chose its cut and starting positions, from which r²SCAN+rVV10 relaxed it, with its middle held. A reconstruction may have been missed.", "The remaining notes are on the crystal's structure and ground state.", "r²SCAN+rVV10 puts Cu's and Ag's filled d levels too high, so such a compound's gap is typically 0.6 to 1.1 eV too narrow, and can close."], "structure": {"cell": {"a": 4.205, "c": 11.831}, "sites": [["Ag", "1a", 0, 0, 0], ["In", "1d", 0, 0, 0.5], ["In", "2f", 0.5, 0.5, 0.2386], ["As", "2g", 0, 0.5, 0.3689], ["S", "2g", 0, 0.5, 0.8788]], "relaxed_in": "r²SCAN+rVV10", "starting_structure": "a calculated one, made by putting other elements into a structure from the Materials Project or the Crystallography Open Database and relaxing it with the learned potential PET-OMat", "slab": {"atoms": 64, "thickness_A": 16.8, "surface_cell": {"a": 5.95, "b": 16.78, "gamma": 90.0}}}, "values": {"surface_energy_J_per_m2": 0.6, "ionisation_energy_eV": 5.31, "electron_affinity_eV": 5.12, "ionisation_energy_hse06_eV": 5.59, "electron_affinity_hse06_eV": 4.91, "gap_at_face_eV": 0.18, "tensile_surface_stress_averaged_over_directions_N_per_m": 0.4, "outer_atoms_move_out_from_slab_middle_A": {"In": {"least": -0.58, "greatest": -0.41}, "As": 0.3, "S": {"least": -0.02, "greatest": 0.26}, "Ag": -0.6}}, "ground_state": {"method": "r²SCAN+rVV10", "program": "dft", "energy_above_hull_meV_per_atom": 42, "magnetic_order": "none"}, "run_times": {"this_property": ["The learned potential PET-OMat, first guess at the structure, which DFT may not use (8 atoms): 9 s on 4 vCPUs (AMD EPYC).", "The learned potential PET-OMat, screening and relaxations of candidate slabs, 3 runs (at most 128 atoms): from 34 s (1 face) to 5.1 min (14 faces) on 16 vCPUs, summing to 6.7 min.", "r²SCAN+rVV10 relaxation in a fixed cell (16 atoms, 16 k-points, cell with vacuum, 5 steps): 72 s on 4 vCPUs (Intel Xeon Platinum 8124M).", "r²SCAN+rVV10 relaxation in a fixed cell (32 atoms, 16 k-points, cell with vacuum, 4 steps): 5 s on one H100 GPU.", "r²SCAN+rVV10 relaxation in a fixed cell, 4 runs (8 k-points, cell with vacuum): from 62 s (32 atoms, 7 steps) to 2.6 min (64 atoms, 5 steps) on 16 vCPUs (AMD EPYC), summing to 6.1 min.", "r²SCAN+rVV10 single point, 5 runs: from 16 s (16 atoms, 9 k-points, cell with vacuum) to 35 s (32 atoms, 25 k-points, cell with vacuum) on 4 vCPUs (AMD EPYC), summing to 2.1 min.", "r²SCAN+rVV10 single point, 7 runs: from 14 s (8 atoms, 170 k-points) to 93 s (64 atoms, 10 k-points, cell with vacuum) on 16 vCPUs (AMD EPYC), summing to 5.0 min.", "r²SCAN+rVV10 single point with band energies, 3 runs (cell with vacuum): from 30 s (32 atoms, 25 k-points, bands at 17 k-points) to 3.9 min (64 atoms, 10 k-points, bands at 18 k-points) on 16 vCPUs (AMD EPYC), summing to 6.3 min.", "r²SCAN+rVV10 single point with band energies (8 atoms, 147 k-points, bands at 1 k-point): 15 s on 4 vCPUs (Intel Xeon Platinum 8488C).", "HSE06 single point (8 atoms, 147 k-points): 19 s on 16 vCPUs (Intel Xeon 6975P-C).", "HSE06 single point, 4 runs: from 88 s (8 atoms, 147 k-points) to 41 min (32 atoms, 6 k-points, cell with vacuum) on 16 vCPUs, summing to 72 min.", "HSE06 single point with band energies (8 atoms, 147 k-points, bands at 5 k-points): 39 s on 16 vCPUs (AMD EPYC).", "Together these used 26 vCPU-hours and 5 s of an H100.", "These runs were for 3 cuts of its faces together."]}}